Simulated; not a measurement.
{"material": "amorphous Hf₄₈Si₂₂Al₂₁La₉ oxide", "family": "amorphous high-κ oxides", "design": {"base": "Hf", "second": "Al", "second_percent": 21, "third": "Si", "third_percent": 22, "fourth": "La", "fourth_percent": 9, "nitrogen": 0}, "nominal_atomic_percent": {"Al": 7.37, "Hf": 16.84, "La": 3.16, "O": 64.91, "Si": 7.72}, "method": "One cell of this glass, which learned potentials quenched from the melt and DFT then relaxed. One cell's values scatter about the glass's. Springs kept the hot anions from pairing. So fast a quench leaves more disorder than a real glass has, and the composition may really crystallise or unmix. VASP then calculated the cells in r²SCAN+rVV10 at one k-point, without spin. A cell counts as relaxed if no force is over 0.15 eV/Å. A learned potential proposes how the ions follow a strain or a field, and directions in which it slides are pinned. That can leave one cell's modulus a fifth too high. The moduli are Voigt's averages, an upper bound. Neighbours are counted within 1.32 times the cation's usual distance to its three nearest anions, and their means are over the cations. The mean bond length averages each kind of bond's median. The formation energy is from the elements' crystals and molecules, whose runs had their own cutoff and k-meshes, with no correction. The electrons' responses are plain r²SCAN's. The spectrum is of independent electrons on a finer mesh, with the empty bands raised by HSE06's shift. Tauc's line is fitted where α is 30,000 to 200,000 per cm, and no gap is given where it ends well below the cells' lowest transitions. The index is at 633 nm, from ε∞ in a finite field, with that spectrum's dispersion.", "check_against_measurements": {"summary": "Against measurements on dense films and bulk glasses of oxides and oxynitrides, this method's mean error, and its root-mean-square error in a change, were: density 1% low and 5% (45 cases); Young's modulus 18% low and 21% (29 cases); index 1% high and 3% (34 cases); dielectric constant κ 3% low and 37% (76 cases); Tauc gap 13% low and 23% (31 cases, and 1 with no value). Over amorphous materials of all sorts, they were 1% high and 2% for 50 bond lengths, and 1% high and 13% for 53 coordination numbers. No formation energy or thermal conductivity was compared.", "properties": {"density": {"bar": "met", "least_change_taken_as_resolved": "12%"}, "Young's modulus": {"bar": "missed, with an error in a change of 21% (23% among films), against a bar of 11% and 64% for predicting no change", "least_change_taken_as_resolved": "26%"}, "refractive index": {"bar": "missed, with an error in a change of 4.1% among films, against a bar of 3.5% and 19% for predicting no change", "least_change_taken_as_resolved": "7%"}, "dielectric constant κ": {"bar": "missed, with an error in a change of 37% (45% among films), against a bar of 15% and 90% for predicting no change", "least_change_taken_as_resolved": "57%"}, "Tauc gap": {"bar": "missed, with an error in a change of 23%, against a bar of 9% and 39% for predicting no change", "least_change_taken_as_resolved": "26%"}, "mean bond length": {"bar": "missed, with an error in a change of 2.7% among films, against a bar of 2% and 22% for predicting no change", "least_change_taken_as_resolved": "4%"}, "mean coordination number": {"bar": "missed, with an error in a change of 13% (15% among films), against a bar of 10% and 69% for predicting no change", "least_change_taken_as_resolved": "17%"}}}, "atoms_in_the_cell": {"Al": 7, "Hf": 17, "La": 3, "O": 65, "Si": 8}, "density_g_per_cm3": 6.458, "youngs_modulus_gpa": 125.936, "mean_coordination": 5.6, "mean_bond_length_angstrom": 2.038, "formation_energy_ev_per_atom": -3.471, "static_dielectric_constant": 12.39, "refractive_index": 1.88, "tauc_gap_ev": 5.957, "bulk_modulus_gpa": 98.411, "shear_modulus_gpa": 48.937, "electronic_dielectric_constant": 3.458, "hse06_gap_between_levels_at_gamma_ev": 5.36, "failures": [], "structure_from_the_learned_potential": {"cubic_cell_side_angstrom": 10.822, "positions_angstrom": {"Al": [[6.529, 1.884, 8.367], [4.332, 0.258, 9.579], [9.665, 1.937, 2.143], [5.858, 4.752, 7.773], [8.522, 3.355, 6.625], [7.226, 6.521, 5.614], [0.318, 4.645, 1.907]], "Hf": [[2.257, 6.335, 4.397], [8.552, 6.585, 8.473], [6.977, 1.53, 4.052], [1.705, 2.54, 3.976], [7.183, 4.607, 3.314], [0.768, 9.99, 4.901], [4.569, 3.651, 5.185], [5.481, 9.853, 1.388], [0.427, 8.019, 9.929], [4.933, 2.381, 1.441], [1.01, 10.531, 8.146], [9.282, 9.747, 2.252], [5.869, 5.86, 0.132], [3.368, 8.348, 7.276], [8.016, 3.559, 0.253], [10.063, 7.086, 4.402], [3.909, 0.771, 6.61]], "La": [[2.791, 5.165, 9.391], [8.503, 9.698, 6.531], [8.444, 0.111, 9.986]], "O": [[3.943, 6.125, 0.53], [10.657, 0.418, 1.684], [9.238, 7.212, 10.489], [7.001, 3.38, 7.591], [2.175, 7.503, 8.63], [7.436, 6.078, 1.641], [8.194, 3.161, 2.33], [7.555, 0.561, 7.92], [6.945, 10.499, 4.83], [9.671, 5.091, 1.059], [9.323, 2.143, 0.376], [6.893, 2.165, 10.112], [4.409, 0.62, 0.469], [8.367, 5.909, 4.282], [3.022, 2.574, 2.193], [7.633, 8.482, 8.616], [10.642, 0.642, 9.567], [1.54, 9.814, 10.171], [10.568, 10.736, 6.424], [3.627, 3.095, 10.651], [5.543, 1.769, 5.688], [4.823, 1.468, 8.343], [5.953, 0.881, 2.362], [10.435, 9.035, 8.383], [1.464, 0.591, 3.83], [8.909, 7.363, 6.281], [10.244, 9.449, 0.369], [5.237, 9.233, 3.26], [4.361, 4.28, 7.022], [1.612, 7.139, 0.541], [3.145, 2.073, 5.339], [5.116, 5.153, 9.292], [1.444, 4.15, 0.605], [5.822, 10.079, 9.805], [5.623, 3.133, 3.398], [2.886, 4.376, 4.296], [9.265, 4.917, 7.105], [0.517, 6.064, 5.86], [0.495, 2.947, 5.463], [3.267, 10.372, 8.369], [9.678, 9.195, 4.251], [0.482, 5.726, 3.273], [1.635, 1.606, 7.565], [7.708, 5.206, 9.811], [6.506, 8.065, 5.316], [8.749, 0.782, 3.19], [9.766, 2.382, 7.397], [7.945, 3.143, 4.951], [6.902, 6.067, 7.309], [1.631, 1.372, 0.28], [7.571, 9.801, 1.282], [10.637, 6.315, 8.568], [3.364, 6.994, 5.893], [6.102, 4.04, 1.093], [6.221, 7.799, 10.701], [4.654, 9.833, 5.896], [3.124, 7.0, 2.797], [5.995, 5.245, 4.867], [5.039, 8.025, 8.279], [2.132, 9.822, 6.376], [9.471, 7.58, 2.306], [3.844, 8.744, 0.936], [1.089, 8.077, 4.368], [0.966, 4.146, 7.715], [0.173, 3.026, 2.631]], "Si": [[3.081, 7.36, 1.237], [0.502, 2.648, 7.043], [0.542, 0.088, 0.157], [5.76, 9.359, 4.764], [2.288, 2.75, 0.698], [8.947, 6.568, 1.136], [0.007, 5.394, 7.221], [6.14, 8.568, 9.274]]}}, "structure_relaxed_by_dft": {"cubic_cell_side_angstrom": 10.804, "positions_angstrom": {"Al": [[6.506, 1.875, 8.354], [4.309, 0.262, 9.573], [9.643, 1.941, 2.14], [5.846, 4.745, 7.753], [8.507, 3.341, 6.62], [7.224, 6.497, 5.609], [0.317, 4.652, 1.895]], "Hf": [[2.256, 6.314, 4.397], [8.539, 6.582, 8.458], [6.964, 1.525, 4.036], [1.7, 2.539, 3.959], [7.169, 4.594, 3.317], [0.784, 9.977, 4.877], [4.552, 3.627, 5.181], [5.466, 9.84, 1.384], [0.427, 8.0, 9.911], [4.925, 2.383, 1.44], [1.014, 10.515, 8.125], [9.267, 9.733, 2.253], [5.849, 5.851, 0.136], [3.366, 8.336, 7.257], [8.002, 3.564, 0.252], [10.049, 7.078, 4.395], [3.892, 0.758, 6.597]], "La": [[2.801, 5.145, 9.334], [8.507, 9.678, 6.518], [8.428, 0.11, 9.972]], "O": [[3.921, 6.115, 0.512], [10.632, 0.429, 1.675], [9.225, 7.207, 10.469], [6.982, 3.372, 7.578], [2.166, 7.488, 8.609], [7.417, 6.069, 1.642], [8.167, 3.135, 2.332], [7.537, 0.556, 7.895], [6.939, 10.484, 4.819], [9.642, 5.082, 1.06], [9.312, 2.148, 0.371], [6.871, 2.16, 10.099], [4.381, 0.623, 0.48], [8.355, 5.902, 4.269], [3.007, 2.586, 2.185], [7.618, 8.476, 8.612], [10.624, 0.644, 9.54], [1.538, 9.795, 10.154], [10.57, 10.737, 6.402], [3.63, 3.098, 10.624], [5.525, 1.76, 5.681], [4.804, 1.458, 8.331], [5.945, 0.883, 2.354], [10.412, 9.018, 8.351], [1.478, 0.586, 3.788], [8.906, 7.338, 6.285], [10.226, 9.437, 0.37], [5.228, 9.211, 3.259], [4.337, 4.262, 7.023], [1.583, 7.135, 0.56], [3.132, 2.049, 5.314], [5.115, 5.153, 9.271], [1.438, 4.156, 0.588], [5.804, 10.071, 9.801], [5.6, 3.13, 3.394], [2.869, 4.354, 4.291], [9.249, 4.903, 7.086], [0.525, 6.044, 5.842], [0.481, 2.937, 5.451], [3.255, 10.342, 8.362], [9.675, 9.184, 4.252], [0.48, 5.728, 3.264], [1.648, 1.606, 7.554], [7.694, 5.203, 9.793], [6.527, 8.049, 5.309], [8.746, 0.78, 3.193], [9.753, 2.386, 7.415], [7.934, 3.131, 4.945], [6.892, 6.06, 7.304], [1.629, 1.379, 0.265], [7.557, 9.796, 1.282], [10.624, 6.304, 8.552], [3.371, 6.957, 5.896], [6.091, 4.041, 1.097], [6.213, 7.792, 10.705], [4.66, 9.8, 5.903], [3.135, 6.965, 2.792], [5.996, 5.218, 4.888], [5.02, 8.007, 8.284], [2.152, 9.822, 6.353], [9.454, 7.575, 2.303], [3.826, 8.732, 0.935], [1.102, 8.057, 4.378], [0.975, 4.14, 7.7], [0.167, 3.034, 2.622]], "Si": [[3.065, 7.344, 1.234], [0.502, 2.64, 7.033], [0.542, 0.095, 0.156], [5.762, 9.334, 4.762], [2.284, 2.758, 0.685], [8.924, 6.564, 1.135], [0.008, 5.385, 7.205], [6.126, 8.558, 9.274]]}}, "run_times": ["melt and quench on the learned potential PET-MAD-S 1.6 (with VASP's single points, to correct its pressure), 6 runs (100 to 102 atoms): 6,042 to 7,813 s each on 4 vCPUs (AMD EPYC, Intel Xeon).", "r²SCAN+rVV10 relaxation in VASP, 6 runs (100 to 102 atoms): 386 to 1,199 s each on 16 vCPUs (AMD EPYC, Intel Xeon).", "r²SCAN response to a field in VASP, 4 runs (100 to 102 atoms): 1,873 to 2,863 s each on 16 vCPUs (AMD EPYC).", "r²SCAN+rVV10 force constants in VASP, 4 runs (100 to 102 atoms): 563 to 1,161 s each on 16 vCPUs (AMD EPYC, Intel Xeon).", "r²SCAN+rVV10 elastic constants in VASP, 5 runs (100 to 102 atoms): 1,410 to 3,441 s each on 16 vCPUs (AMD EPYC).", "HSE06 levels in VASP, 4 runs (100 to 102 atoms): 271 to 434 s each on 16 vCPUs (AMD EPYC).", "r²SCAN optical spectrum in VASP, 4 runs (100 to 102 atoms): 704 to 920 s each on 16 vCPUs (AMD EPYC, Intel Xeon).", "r²SCAN+rVV10 elastic constants in VASP, with no result: 1,547 s on 16 vCPUs (Intel Xeon)."]}